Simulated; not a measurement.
{"material": "amorphous SiO₂/largely crystalline HfO₂ with an oxide layer of 75% Rb and 25% Ta", "family": "dipole layers between amorphous silica and largely crystalline hafnia", "design": {"dopant": "Ta", "codopant": "Rb", "share": 75}, "added_cations_1e14_per_cm2": {"Rb": 5.44, "Ta": 1.81}, "method": "Learned potentials made this structure. NEP89 quenched the two films, and PET-MAD relaxed them, and then, with every mass set to 25 u, melted the middle of the stack at 5000 K, held it at 3200 K for 4.5 ps, cooled it to 1400 K in 9 ps and then to 100 K, and relaxed it. r²SCAN at 500 eV (PAW, Γ point, dipole correction) then relaxed it for up to 12 steps, towards 0.12 eV/Å. Atoms tagged 0 stayed where the potentials put them, and those tagged 2 moved as one body. The undoped stacks' and crystalline oxides' values were calculated beforehand in the DFT code, with the same PAW files. A threshold shift is the vacuum step of a blank, which is the same stack with a layer of HfO₂, less this stack's.", "check_against_measurements": "This method missed its check: for six elements, differences between mean shifts were 0.32 V off, where 0.25 was allowed and predicting no change gives 0.44. That supports a large change's direction, and not its size. The other quantities are unchecked. No measured shift was compared for Rb.", "limits": "There is no silicon channel, gate metal or fixed charge, and the layer was put at the interface by hand. The potentials have no explicit long-range electrostatics. PET-MAD's energies favour large dipoles more than r²SCAN's do, so it probably exaggerates differences between layers. The slab's free faces can set its gap. The melt's height is fixed by an assumed volume for each oxide, which the added thickness mostly repeats.", "note": "This is one small glass. Its step scatters from glass to glass by 0.6 to 1.2 V, depending on the layer, so only the mean of many is a prediction. A state's shares are as the DFT code divides it among the atoms, and another division would give other shares.", "zero_of_the_shifts": "The blank only adds HfO₂ to HfO₂, which should shift nothing, yet its vacuum step lies 0.26 ± 0.05 V from that of the stack with no layer, for an unknown cause. So the zero of these shifts is unsure by about that much, and those from the blank were mostly more negative than the measured ones.", "threshold_shift_of_all_cells_V": {"mean": -1.514, "standard_error": 0.102, "cells": 122, "mean_from_the_stack_with_no_layer": -1.242}, "r2SCAN": {"vacuum_step_hafnia_less_silica_eV": 1.051, "slab_gap_eV": 2.98, "highest_filled_state_shares": {"O": 0.95, "Si": 0.0, "Hf": 0.05, "Rb": 0.0, "Ta": 0.0}, "lowest_empty_state_shares": {"O": 0.67, "Si": 0.32, "Hf": 0.0, "Rb": 0.01, "Ta": 0.0}, "threshold_shift_V": -2.027, "largest_force_left_eV_per_angstrom": 0.153, "dopants": {"Rb": {"effective_coordination_number": 5.53, "oxygen_bond_angstrom": 2.895, "share_of_its_oxygens_on_Si": 0.46, "share_of_its_oxygens_on_Hf": 0.57}, "Ta": {"effective_coordination_number": 4.9, "oxygen_bond_angstrom": 1.944, "share_of_its_oxygens_on_Si": 0.09, "share_of_its_oxygens_on_Hf": 0.82}}, "Si_O_Si_bridges": 46, "oxygens_on_one_Si": 4, "O_O_bonds": 0}, "structure_from_the_learned_potentials": {"cell_angstrom": [10.5, 10.5, 30.0], "elements": "O O O O O O Si O Si Si Si O O O O O Si Si Si O O O O O O Si Si Si O O O Si O O O O Si O O O O Si O O O O Si Si O O Si Si O O Si O O O O O Si Si Si Si O O O Si O O O Si O O Hf O O Hf O Hf O O O Hf O Hf O O O O Hf O Hf Hf Hf Hf O O O O O O Hf O O O Hf O Hf O O O O Hf O O Hf Hf O O O Hf O O Hf O Hf O O O Hf Hf O O O Hf Hf O O O O Hf O O Rb Rb O Rb O O Rb O O Ta O Rb O Ta Rb O", "tags": "1011100110110100010100100110001000010111100100001000111100111110010101012111221222212211122121112112112221111211222212122112211221112212211122211111111111111111", "positions_angstrom": [[7.878, 2.49, 10.231], [5.072, 6.774, 6.689], [5.379, 8.64, 11.252], [7.608, 4.965, 11.303], [1.273, 8.28, 12.145], [7.881, 7.636, 6.352], [1.552, 8.604, 6.695], [7.774, 8.05, 10.885], [4.707, 5.084, 9.679], [4.148, 9.952, 6.527], [8.12, 9.595, 11.338], [3.939, 4.46, 13.439], [2.979, 3.093, 6.596], [3.318, 2.267, 12.403], [3.766, 5.393, 8.419], [9.77, 1.144, 8.784], [4.413, 2.364, 6.828], [5.628, 9.422, 12.703], [8.202, 1.289, 9.188], [3.767, 4.322, 10.777], [1.189, 4.68, 8.178], [5.832, 3.13, 6.52], [1.676, 0.309, 12.299], [2.469, 7.542, 7.559], [9.342, 5.638, 5.631], [0.952, 6.769, 11.661], [3.263, 0.703, 12.04], [9.357, 4.074, 6.078], [6.7, 7.83, 8.544], [0.802, 9.751, 7.558], [1.166, 6.599, 10.045], [0.252, 5.694, 9.039], [4.373, 0.968, 5.98], [9.897, 6.681, 8.039], [2.63, 5.498, 6.096], [5.409, 6.406, 10.283], [3.447, 0.871, 8.981], [5.815, 3.173, 11.896], [0.746, 9.812, 10.072], [5.971, 4.088, 9.419], [9.868, 6.51, 11.946], [7.42, 2.819, 6.8], [1.883, 1.278, 8.798], [1.347, 4.1, 14.321], [0.444, 3.66, 5.99], [4.423, 2.023, 8.416], [1.805, 4.212, 6.721], [0.62, 0.262, 8.797], [7.077, 10.138, 12.435], [3.784, 10.035, 8.12], [9.432, 7.019, 6.499], [6.34, 7.835, 6.966], [4.362, 10.424, 12.844], [9.843, 4.785, 10.053], [6.306, 7.751, 10.181], [1.931, 5.779, 12.427], [8.34, 2.939, 5.392], [7.462, 1.465, 7.733], [5.67, 8.824, 14.2], [3.672, 0.542, 10.506], [4.254, 3.574, 12.148], [9.212, 5.063, 11.585], [2.45, 5.217, 13.909], [3.541, 6.37, 7.144], [8.438, 3.956, 7.476], [7.877, 10.41, 9.945], [2.795, 9.296, 5.822], [6.854, 3.653, 10.714], [5.598, 9.187, 6.402], [9.598, 9.85, 12.003], [0.24, 7.899, 5.955], [0.674, 9.67, 11.658], [7.883, 3.1, 22.59], [8.936, 6.146, 14.795], [2.51, 6.568, 20.267], [2.944, 6.247, 14.967], [7.883, 10.101, 22.591], [4.045, 1.346, 23.087], [3.986, 3.195, 18.809], [1.379, 6.595, 24.182], [7.927, 1.348, 24.547], [10.411, 6.597, 22.789], [10.41, 3.097, 22.791], [7.936, 3.243, 20.382], [2.674, 4.846, 24.559], [1.38, 3.095, 24.183], [9.207, 8.326, 21.026], [9.712, 1.428, 16.95], [9.459, 3.446, 19.031], [7.926, 4.848, 24.546], [6.634, 3.095, 24.177], [1.294, 1.124, 20.199], [9.297, 4.846, 23.075], [2.431, 2.979, 20.301], [9.681, 4.468, 14.836], [5.208, 8.568, 19.24], [0.233, 1.346, 24.603], [3.815, 1.398, 20.888], [4.39, 6.626, 19.102], [5.487, 1.345, 24.608], [1.9, 6.022, 18.399], [5.435, 8.737, 17.176], [1.38, 10.095, 24.183], [0.233, 4.847, 24.605], [2.633, 6.599, 22.601], [9.044, 4.819, 21.086], [7.781, 1.786, 16.628], [1.371, 4.757, 20.454], [5.114, 4.725, 19.53], [10.409, 10.095, 22.792], [3.845, 10.172, 18.91], [5.941, 3.007, 20.38], [5.158, 10.096, 22.796], [6.634, 6.595, 24.176], [2.674, 1.349, 24.56], [5.486, 8.345, 24.608], [5.299, 1.443, 19.155], [9.297, 1.346, 23.075], [8.95, 1.403, 20.83], [2.632, 3.1, 22.6], [7.884, 6.6, 22.59], [8.384, 6.572, 20.33], [7.126, 8.038, 19.566], [2.674, 8.348, 24.557], [4.046, 8.345, 23.086], [1.343, 2.966, 18.528], [8.169, 9.915, 20.363], [5.487, 4.846, 24.608], [7.926, 8.347, 24.545], [7.38, 2.023, 18.643], [2.574, 10.035, 20.473], [10.189, 1.557, 18.908], [0.232, 8.344, 24.605], [5.158, 3.096, 22.796], [1.624, 8.342, 20.045], [6.634, 10.094, 24.177], [9.297, 8.346, 23.075], [9.58, 4.001, 12.71], [7.034, 5.177, 19.565], [4.022, 8.414, 20.954], [5.158, 6.595, 22.794], [4.045, 4.845, 23.087], [2.632, 10.102, 22.601], [3.845, 4.837, 20.988], [3.353, 3.211, 16.232], [1.024, 2.955, 11.055], [3.706, 0.092, 15.521], [8.691, 8.112, 16.791], [5.561, 1.217, 17.11], [9.662, 6.276, 18.867], [6.15, 6.019, 14.423], [9.371, 10.176, 18.882], [0.09, 4.657, 16.678], [0.397, 4.834, 18.476], [7.233, 0.242, 15.492], [2.396, 8.083, 16.692], [8.094, 3.341, 15.483], [5.407, 10.09, 15.879], [1.019, 1.17, 14.964], [6.221, 10.335, 19.948]]}, "structure_after_r2SCAN": {"cell_angstrom": [10.5, 10.5, 30.0], "elements": "O O O O O O Si O Si Si Si O O O O O Si Si Si O O O O O O Si Si Si O O O Si O O O O Si O O O O Si O O O O Si Si O O Si Si O O Si O O O O O Si Si Si Si O O O Si O O O Si O O Hf O O Hf O Hf O O O Hf O Hf O O O O Hf O Hf Hf Hf Hf O O O O O O Hf O O O Hf O Hf O O O O Hf O O Hf Hf O O O Hf O O Hf O Hf O O O Hf Hf O O O Hf Hf O O O O Hf O O Rb Rb O Rb O O Rb O O Ta O Rb O Ta Rb O", "tags": "1011100110110100010100100110001000010111100100001000111100111110010101012111221222212211122121112112112221111211222212122112211221112212211122211111111111111111", "positions_angstrom": [[7.918, 2.494, 10.209], [5.072, 6.774, 6.689], [5.306, 8.687, 11.056], [7.676, 4.94, 11.313], [1.168, 8.293, 12.156], [7.881, 7.636, 6.352], [1.552, 8.604, 6.695], [7.734, 8.057, 10.915], [4.73, 5.049, 9.668], [4.148, 9.952, 6.527], [8.059, 9.629, 11.326], [4.074, 4.526, 13.342], [2.979, 3.093, 6.596], [3.485, 2.183, 12.478], [3.766, 5.393, 8.419], [9.77, 1.144, 8.784], [4.413, 2.364, 6.828], [5.583, 9.31, 12.576], [8.202, 1.289, 9.188], [3.816, 4.21, 10.731], [1.189, 4.68, 8.178], [5.832, 3.13, 6.52], [1.668, 0.324, 12.313], [2.469, 7.542, 7.559], [9.342, 5.638, 5.631], [0.946, 6.771, 11.662], [3.271, 0.64, 12.066], [9.357, 4.074, 6.078], [6.7, 7.83, 8.544], [0.802, 9.751, 7.558], [1.109, 6.651, 10.033], [0.252, 5.694, 9.039], [4.373, 0.968, 5.98], [9.897, 6.681, 8.039], [2.63, 5.498, 6.096], [5.442, 6.36, 10.285], [3.447, 0.871, 8.981], [5.897, 3.151, 11.878], [0.742, 9.835, 10.089], [6.021, 4.082, 9.393], [9.909, 6.369, 12.025], [7.42, 2.819, 6.8], [1.883, 1.278, 8.798], [1.56, 3.85, 13.939], [0.444, 3.66, 5.99], [4.423, 2.023, 8.416], [1.805, 4.212, 6.721], [0.62, 0.262, 8.797], [6.935, 10.21, 12.32], [3.784, 10.035, 8.12], [9.432, 7.019, 6.499], [6.34, 7.835, 6.966], [4.263, 10.218, 12.871], [9.884, 4.742, 10.032], [6.296, 7.737, 10.157], [2.042, 5.828, 12.316], [8.34, 2.939, 5.392], [7.462, 1.465, 7.733], [5.856, 8.416, 13.863], [3.673, 0.563, 10.514], [4.336, 3.521, 12.133], [9.288, 4.928, 11.592], [2.507, 5.145, 13.761], [3.541, 6.37, 7.144], [8.438, 3.956, 7.476], [7.85, 10.396, 9.895], [2.795, 9.296, 5.822], [6.907, 3.653, 10.696], [5.598, 9.187, 6.402], [9.534, 9.895, 11.974], [0.24, 7.899, 5.955], [0.621, 9.712, 11.686], [8.596, 2.135, 22.414], [9.204, 5.399, 14.978], [3.213, 5.618, 20.09], [2.759, 6.116, 14.943], [8.596, 9.136, 22.415], [4.758, 0.382, 22.911], [4.638, 2.262, 18.609], [2.092, 5.631, 24.006], [8.64, 0.384, 24.372], [11.124, 5.633, 22.613], [11.124, 2.132, 22.615], [8.612, 2.296, 20.233], [3.387, 3.881, 24.383], [2.093, 2.131, 24.007], [9.889, 7.362, 20.849], [10.365, 0.432, 16.802], [10.116, 2.499, 18.863], [8.64, 3.883, 24.37], [7.347, 2.13, 24.001], [1.994, 0.153, 19.992], [10.01, 3.882, 22.899], [3.108, 2.019, 20.097], [10.06, 3.79, 14.768], [5.881, 7.592, 19.033], [0.946, 0.381, 24.427], [4.507, 0.438, 20.694], [5.059, 5.624, 18.869], [6.2, 0.38, 24.432], [2.503, 5.136, 18.222], [6.092, 7.75, 16.947], [2.093, 9.13, 24.007], [0.946, 3.882, 24.429], [3.346, 5.635, 22.425], [9.76, 3.863, 20.906], [8.44, 0.803, 16.455], [2.062, 3.803, 20.243], [5.802, 3.739, 19.372], [11.122, 9.131, 22.616], [4.524, 9.196, 18.733], [6.614, 2.026, 20.204], [5.871, 9.131, 22.62], [7.347, 5.63, 24.0], [3.387, 0.384, 24.384], [6.2, 7.38, 24.432], [5.965, 0.485, 18.995], [10.01, 0.382, 22.899], [9.636, 0.446, 20.658], [3.345, 2.136, 22.424], [8.597, 5.635, 22.414], [9.049, 5.617, 20.191], [7.787, 7.07, 19.407], [3.388, 7.384, 24.381], [4.759, 7.381, 22.91], [1.99, 2.029, 18.334], [8.837, 8.95, 20.216], [6.2, 3.881, 24.432], [8.639, 7.383, 24.369], [8.078, 1.041, 18.479], [3.273, 9.08, 20.325], [10.83, 0.593, 18.763], [0.946, 7.38, 24.429], [5.871, 2.131, 22.62], [2.317, 7.389, 19.903], [7.347, 9.13, 24.001], [10.01, 7.381, 22.899], [9.641, 3.756, 12.586], [7.707, 4.206, 19.463], [4.731, 7.426, 20.756], [5.871, 5.63, 22.618], [4.758, 3.881, 22.911], [3.345, 9.137, 22.425], [4.536, 3.886, 20.812], [3.932, 4.027, 16.309], [1.17, 2.949, 11.076], [4.175, -0.834, 15.648], [9.289, 7.427, 16.718], [6.214, 0.33, 16.953], [10.281, 5.33, 18.673], [6.673, 5.791, 14.166], [10.075, 9.197, 18.759], [0.725, 3.69, 16.5], [1.004, 3.902, 18.33], [7.82, -0.757, 15.37], [2.398, 7.77, 16.919], [8.711, 2.397, 15.341], [5.914, 9.243, 15.816], [2.22, 1.091, 15.548], [6.899, 9.361, 19.725]]}, "run_times": ["melt and quench of 2 cells with the learned potential PET-MAD, 64 runs (160 atoms): 2,483 to 6,581 s each on 4 vCPUs (AMD EPYC, Intel Xeon).", "r²SCAN relaxation, 122 runs (160 atoms): 119 to 1,539 s each on 16 vCPUs (AMD EPYC, Intel Xeon).", "HSE06 single point, 3 runs (160 atoms): 380 to 467 s each on 16 vCPUs (AMD EPYC)."]}